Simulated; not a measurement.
{"property": "hyperfine couplings of a paramagnetic defect, as ESR and ENDOR would see them", "host": "wurtzite GaN", "formula": "GaN", "defect": "Li on a site of Ga next to a vacancy of N", "symbol": "Li_Ga–v_N", "charge": 0, "spin_S": "1/2", "method": "Every coupling is calculated by DFT, and not measured, in the plane-wave PAW program VASP 6.6.1 (a patched build), with the tensors as in Szász, Hornos, Marsman and Gali (Phys. Rev. B 88, 075202). Each is under its method's name: the screened hybrid HSE06; DD-PBE0, an unscreened hybrid with a share of 1/ε∞ = 0.184 of exact exchange (with ε∞ from r²SCAN in our DFT code); the meta-GGA r²SCAN; or the GGA PBEsol. With less exact exchange a trapped carrier tends to spread further. The cell has 156 sites, on r²SCAN's lattice from our DFT code, with the Γ point alone, a cutoff of 435 eV and the PAW files Ga_d_GW, Li_sv_GW and N. The starting structure and the spin came from an earlier search over sites, shapes and spins, in r²SCAN and HSE06 in our DFT code. HSE06 relaxed it at that spin, aiming at forces under 0.05 eV/Å. Each method was then made self-consistent at that one structure and spin, from HSE06's orbitals. To show the one k-point's error, which is probably smaller in the hybrids, PBEsol was also run on a 2×2×2 Monkhorst–Pack mesh. The contact term includes VASP's perturbative term for the core's polarisation at N, which VASP finds with a GGA's potential in every method. It leaves out the frozen core's polarisation at Ga. The calculation is scalar-relativistic, with no spin–orbit coupling, and so has no g shift and no orbital term. It has no vibrations either. Nuclear spins, moments and abundances are from EasySpin's table, after Stone (IAEA INDC(NDS)-0658 and 0650).", "lab_check": "For nuclei other than transition-metal guests' own, the method passed its check against 73 measured couplings of 45 centres: HSE06's median error in a coupling's size was 7%, with 65 within 30%. DD-PBE0's was 7%, r²SCAN's 10% and PBEsol's 19%. HSE06's median error in 16 measured quadrupole couplings' sizes was 8%, and 58 of 71 centres had the point group of their source's model. Signs weren't checked, and many of the measured values were read from abstracts or from others' tables. Another 8 measured centres have no finished calculation.", "known_error": "In tests in HSE06 on a few centres, the largest coupling of the atom with the most spin changed by up to 7% in a cell twice as large (5 centres, in SiC, AlN, Si₃N₄ and HfO₂), by up to 3% with a higher cutoff and finer grids (9 centres), and by under 1% when relaxed further (10). In the first two of those tests, weaker couplings changed by up to 11% and 6%. All of those were at the Γ point. For five more centres in smaller cells of InGaZnO₄, In₂O₃ and ZnO, three of them at a mean-value point, the higher cutoff and finer grids changed none by over 4%. In narrower gaps the spin reaches further, and the errors are larger: for Se⁺ in Si, in PBEsol, 512 sites on a mesh changed the nearest Si's coupling by about 20%, and a weaker one by over a factor of two. Each PAW file was tested on a few small radicals or free ions, against all-electron X2C in PySCF in the same functional, with the coupling's operator by our own code. Each isotope below has VASP's error in a for the worst test with s-like spin, and for the worst with pure p or d spin, whose a comes from polarisation alone, where there was such a test. Those errors are percentages of the all-electron HSE06 value, and a positive one lies on the side away from zero. With p or d spin, much of r²SCAN's and PBEsol's difference from HSE06 in a is this error in the core's treatment, so b and the atoms' spins compare the functionals more fairly. The field gradients weren't tested in that way. Quadrupole couplings of B, Zn, Ga, Ge and In may be somewhat off. Searching 61 defects again, with three times the random moves, found a lower state at 7 of their 183 stable charges (4%).", "definitions": "Couplings are for H = S·A·I, with the state's whole spin S, and include the sign of the isotope's magnetic moment. The isotropic part a is the contact term. The axial part b is half of the dipolar principal value of largest size, so an axial tensor has a + 2b along its axis and a − b across it. At g = 2, 28.0 MHz splits a line by 1 mT. Vzz is the electric field gradient's principal value of largest size, and η is |Vxx − Vyy|/|Vzz|. In the methods other than HSE06, b and Vzz are from the principal values whose axes lie nearest to HSE06's. An atom's spin is the net spin, in electrons, of all the space that is nearer to it than to any other atom, so a vacancy's is shared among its neighbours. The parts by angular momentum are those within its PAW sphere, which misses much of a diffuse orbital and can take in some of a neighbour's. Places are in Å from the defect's middle. They and the axes are in the Cartesian frame of the primitive cell below. A small v is a vacancy.", "notes": ["In the search this charge was never the lowest, at any Fermi level in the gap, so it would be seen only out of equilibrium, as after light or irradiation.", "The quadrupole coupling of Li may be somewhat too large. "], "structure_in_HSE06": {"in_words": "One Li lies on a 4-fold site of Ga, with 3 N at 1.95 to 1.96 Å. A 4-fold site of N is empty, 2.20 Å from the Li.", "atoms_as_element_x_y_z_spin": ["Li 0.90 -0.52 0.36 0.06", "N 2.34 0.56 -0.38 0.00", "N 0.69 -2.31 -0.38 0.00", "N 0.69 -0.40 2.30 0.01", "Ga -0.90 2.50 0.33 0.20", "Ga -2.62 -0.47 0.33 0.20", "Ga -0.89 0.52 -2.52 0.16"]}, "spin_on_all_atoms_by_element": {"HSE06": {"Ga": 0.62, "Li": 0.06, "N": 0.33}, "DD-PBE0": {"Ga": 0.61, "Li": 0.06, "N": 0.34}, "r²SCAN": {"Ga": 0.59, "Li": 0.05, "N": 0.36}, "PBEsol": {"Ga": 0.59, "Li": 0.05, "N": 0.36}, "PBEsol on the mesh": {"Ga": 0.56, "Li": 0.05, "N": 0.38}}, "isotopes": {"⁷Li": {"I": "3/2", "γ/2π_MHz/T": 16.548, "Q_barn": -0.04, "natural_abundance_percent": 92.41, "tests_on_radicals": {"with s-like spin": {"all_electron_a_in_HSE06_MHz": 385, "VASP's_error_percent": {"HSE06": -5, "r²SCAN": -7, "PBEsol": -4}}}}, "⁶⁹Ga": {"I": "3/2", "γ/2π_MHz/T": 10.248, "Q_barn": 0.171, "natural_abundance_percent": 60.108, "tests_on_radicals": {"with s-like spin": {"all_electron_a_in_HSE06_MHz": 1783, "VASP's_error_percent": {"HSE06": -1, "r²SCAN": -3, "PBEsol": 0}}, "with pure p spin": {"all_electron_a_in_HSE06_MHz": -310, "VASP's_error_percent": {"HSE06": 22, "r²SCAN": 31, "PBEsol": 5}}, "VASP's_error_in_b_in_HSE06_percent": -2}}, "¹⁴N": {"I": "1", "γ/2π_MHz/T": 3.078, "Q_barn": 0.02044, "natural_abundance_percent": 99.632, "tests_on_radicals": {"with s-like spin": {"all_electron_a_in_HSE06_MHz": 127, "VASP's_error_percent": {"HSE06": 2, "r²SCAN": 13, "PBEsol": 5}}, "with pure p spin": {"all_electron_a_in_HSE06_MHz": 26.2, "VASP's_error_percent": {"HSE06": 6, "r²SCAN": 67, "PBEsol": 22}}, "VASP's_error_in_b_in_HSE06_percent": 3}}}, "about_the_shells": "No symmetry was imposed on the runs. The approximate point group has those of the crystal's operations that keep the nearby atoms within 0.07 Å (0.2 Å in a flexible network, if its bonds match), and the main spins and their couplings within 15%, in HSE06 or on a mesh if one was run. Spins and tensors are averaged over it, since the supercell and its k-point often have less symmetry than the defect. Where they split like nuclei by more than that, the group found is too low. A shell is the nuclei of one element that lie about as far from the defect's middle and whose principal values match within about 5% of the largest, by symmetry or by chance. Its values are their mean, and its place, neighbours and axis are those of one of them. Only the defect's own atoms, those with the most spin and the most strongly coupled are given, and none that lies nearly as close to the defect's image in the next cell. The values are for one frozen structure, whose spin can be gathered on fewer atoms than ESR finds. A real centre that hops or tunnels between like distortions shows their average, and one on another of the host's sites may differ.", "approximate_point_group": "Cs", "shells": [{"nucleus": "⁷Li", "count": 1, "role": "the defect's own", "place_Å": "0.90 -0.52 0.36", "from_the_nearest_atom_with_the_most_spin_Å": 3.51, "neighbours": "3 N at 1.95 to 1.96 Å", "spin_on_each_atom": {"HSE06": 0.057, "DD-PBE0": 0.056, "r²SCAN": 0.049, "PBEsol": 0.052, "PBEsol on the mesh": 0.052}, "spin_in_its_sphere_in_HSE06": {"p": 0.001}, "isotropic_a_MHz": {"HSE06": -1.06, "DD-PBE0": -1.1, "PBEsol": -0.57, "PBEsol on the mesh": -0.97}, "axial_b_MHz": {"HSE06": 1.19, "DD-PBE0": 1.16, "r²SCAN": 1.08, "PBEsol": 1.07, "PBEsol on the mesh": 1.07}, "principal_values_in_HSE06_MHz": [-2.25, -2.25, 1.31], "axis_of_b_in_HSE06": "0.83 -0.48 0.30", "quadrupole_coupling_eQVzz/h_MHz": {"HSE06": -0.43, "DD-PBE0": -0.42, "r²SCAN": -0.44, "PBEsol": -0.41, "PBEsol on the mesh": -0.41}, "η_in_HSE06": 0.01}, {"nucleus": "⁶⁹Ga", "count": 2, "role": "the one with the most spin in HSE06", "place_Å": "-0.90 2.49 0.33", "neighbours": "3 N at 1.90 to 1.91 Å", "spin_on_each_atom": {"HSE06": 0.203, "DD-PBE0": 0.198, "r²SCAN": 0.193, "PBEsol": 0.182, "PBEsol on the mesh": 0.185}, "spin_in_its_sphere_in_HSE06": {"s": 0.012, "p": 0.054, "d": 0.008}, "isotropic_a_MHz": {"HSE06": 197, "DD-PBE0": 198, "r²SCAN": 215, "PBEsol": 221, "PBEsol on the mesh": 198}, "axial_b_MHz": {"HSE06": 37.4, "DD-PBE0": 37.2, "r²SCAN": 37.7, "PBEsol": 35.1, "PBEsol on the mesh": 36.9}, "principal_values_in_HSE06_MHz": [272, 160, 160], "axis_of_b_in_HSE06": "0.03 0.94 0.33", "quadrupole_coupling_eQVzz/h_MHz": {"HSE06": 73.8, "DD-PBE0": 73.3, "r²SCAN": 70.6, "PBEsol": 71.1, "PBEsol on the mesh": 69.3}, "η_in_HSE06": 0.04}, {"nucleus": "⁶⁹Ga", "count": 1, "place_Å": "-0.89 0.52 -2.52", "from_the_nearest_atom_with_the_most_spin_Å": 3.47, "neighbours": "3 N at 1.89 to 1.90 Å", "spin_on_each_atom": {"HSE06": 0.157, "DD-PBE0": 0.154, "r²SCAN": 0.148, "PBEsol": 0.144, "PBEsol on the mesh": 0.148}, "spin_in_its_sphere_in_HSE06": {"s": 0.004, "p": 0.039, "d": 0.008}, "isotropic_a_MHz": {"HSE06": 54.3, "DD-PBE0": 57.2, "r²SCAN": 66.1, "PBEsol": 83.5, "PBEsol on the mesh": 73.6}, "axial_b_MHz": {"HSE06": 27.7, "DD-PBE0": 27.8, "r²SCAN": 28.0, "PBEsol": 27.0, "PBEsol on the mesh": 28.6}, "principal_values_in_HSE06_MHz": [110, 26.8, 26.5], "axis_of_b_in_HSE06": "-0.01 0.01 1.00", "quadrupole_coupling_eQVzz/h_MHz": {"HSE06": 84.8, "DD-PBE0": 84.2, "r²SCAN": 81.8, "PBEsol": 81.4, "PBEsol on the mesh": 80.1}, "η_in_HSE06": 0.07}, {"nucleus": "⁶⁹Ga", "count": 2, "caution": "Some of these results are doubtful; see the notes after them.", "place_Å": "-2.50 5.14 0.28", "from_the_nearest_atom_with_the_most_spin_Å": 3.09, "neighbours": "4 N at 1.93 to 1.98 Å", "spin_on_each_atom": {"HSE06": 0.005, "DD-PBE0": 0.005, "r²SCAN": 0.005, "PBEsol": 0.006, "PBEsol on the mesh": 0.005}, "spin_in_its_sphere_in_HSE06": {"s": 0.002, "p": 0.003, "d": 0.001}, "isotropic_a_MHz": {"HSE06": 28.2, "DD-PBE0": 29.8, "r²SCAN": 31.2, "PBEsol": 36.3, "PBEsol on the mesh": 18.9}, "axial_b_MHz": {"HSE06": 2.17, "DD-PBE0": 2.22, "r²SCAN": 2.34, "PBEsol": 2.22, "PBEsol on the mesh": 2.36}, "principal_values_in_HSE06_MHz": [32.5, 26.2, 25.8], "axis_of_b_in_HSE06": "0.16 0.91 0.38", "quadrupole_coupling_eQVzz/h_MHz": {"HSE06": 10.6, "DD-PBE0": 10.6, "r²SCAN": 10.4, "PBEsol": 10.5, "PBEsol on the mesh": 10.0}, "η_in_HSE06": 0.57, "notes_on_the_results": {"caution": ["Between the one k-point and the mesh, PBEsol differs by over a third in this shell's largest hyperfine coupling, so every method is rough there."]}}, {"nucleus": "⁶⁹Ga", "count": 2, "caution": "Some of these results are doubtful; see the notes after them.", "place_Å": "-4.09 -3.17 0.28", "from_the_nearest_atom_with_the_most_spin_Å": 3.08, "neighbours": "4 N at 1.94 to 1.97 Å", "spin_on_each_atom": {"HSE06": 0.004, "DD-PBE0": 0.004, "r²SCAN": 0.004, "PBEsol": 0.005, "PBEsol on the mesh": 0.004}, "spin_in_its_sphere_in_HSE06": {"s": 0.001, "p": 0.002, "d": 0.001}, "isotropic_a_MHz": {"HSE06": 27.2, "DD-PBE0": 29.1, "r²SCAN": 31.3, "PBEsol": 36.4, "PBEsol on the mesh": 15.7}, "axial_b_MHz": {"HSE06": 1.52, "DD-PBE0": 1.57, "r²SCAN": 1.67, "PBEsol": 1.61, "PBEsol on the mesh": 1.77}, "principal_values_in_HSE06_MHz": [30.3, 25.8, 25.5], "axis_of_b_in_HSE06": "0.86 0.35 -0.38", "quadrupole_coupling_eQVzz/h_MHz": {"HSE06": 7.93, "DD-PBE0": 7.94, "r²SCAN": 7.86, "PBEsol": 7.97, "PBEsol on the mesh": 7.59}, "η_in_HSE06": 0.57, "notes_on_the_results": {"caution": ["Between the one k-point and the mesh, PBEsol differs by over a third in this shell's largest hyperfine coupling, so every method is rough there."]}}, {"nucleus": "⁶⁹Ga", "count": 2, "caution": "Some of these results are doubtful; see the notes after them.", "place_Å": "-0.90 2.37 -4.94", "from_the_nearest_atom_with_the_most_spin_Å": 5.27, "neighbours": "4 N at 1.93 to 1.99 Å", "spin_on_each_atom": {"HSE06": 0.004, "DD-PBE0": 0.004, "r²SCAN": 0.005, "PBEsol": 0.005, "PBEsol on the mesh": 0.004}, "spin_in_its_sphere_in_HSE06": {"s": 0.001, "p": 0.002, "d": 0.001}, "isotropic_a_MHz": {"HSE06": 24.9, "DD-PBE0": 26.7, "r²SCAN": 28.8, "PBEsol": 34.5, "PBEsol on the mesh": 12.8}, "axial_b_MHz": {"HSE06": 1.82, "DD-PBE0": 1.87, "r²SCAN": 1.98, "PBEsol": 1.91, "PBEsol on the mesh": 2.12}, "principal_values_in_HSE06_MHz": [28.5, 23.2, 23.0], "axis_of_b_in_HSE06": "0.01 0.20 0.98", "quadrupole_coupling_eQVzz/h_MHz": {"HSE06": 15.0, "DD-PBE0": 14.9, "r²SCAN": 14.8, "PBEsol": 14.6, "PBEsol on the mesh": 14.2}, "η_in_HSE06": 0.36, "notes_on_the_results": {"caution": ["Between the one k-point and the mesh, PBEsol differs by over a third in this shell's largest hyperfine coupling, so every method is rough there."]}}, {"nucleus": "⁶⁹Ga", "count": 1, "caution": "Some of these results are doubtful; see the notes after them.", "place_Å": "0.71 -0.41 -4.92", "from_the_nearest_atom_with_the_most_spin_Å": 6.21, "neighbours": "4 N at 1.93 to 1.98 Å", "spin_on_each_atom": {"HSE06": 0.003, "DD-PBE0": 0.003, "r²SCAN": 0.003, "PBEsol": 0.004, "PBEsol on the mesh": 0.003}, "spin_in_its_sphere_in_HSE06": {"s": 0.001, "p": 0.001, "d": 0.001}, "isotropic_a_MHz": {"HSE06": 17.5, "DD-PBE0": 18.9, "r²SCAN": 20.3, "PBEsol": 24.9, "PBEsol on the mesh": 8.55}, "axial_b_MHz": {"HSE06": 1.19, "DD-PBE0": 1.23, "r²SCAN": 1.3, "PBEsol": 1.27, "PBEsol on the mesh": 1.37}, "principal_values_in_HSE06_MHz": [19.9, 16.4, 16.2], "axis_of_b_in_HSE06": "0.16 -0.09 0.98", "quadrupole_coupling_eQVzz/h_MHz": {"HSE06": 9.32, "DD-PBE0": 9.31, "r²SCAN": 9.38, "PBEsol": 9.19, "PBEsol on the mesh": 8.91}, "η_in_HSE06": 0.55, "notes_on_the_results": {"caution": ["Between the one k-point and the mesh, PBEsol differs by over a third in this shell's largest hyperfine coupling, so every method is rough there."]}}, {"nucleus": "¹⁴N", "count": 2, "place_Å": "-2.50 3.28 -0.36", "from_the_nearest_atom_with_the_most_spin_Å": 1.91, "neighbours": "4 Ga at 1.91 to 1.98 Å", "spin_on_each_atom": {"HSE06": 0.041, "DD-PBE0": 0.041, "r²SCAN": 0.043, "PBEsol": 0.041, "PBEsol on the mesh": 0.042}, "spin_in_its_sphere_in_HSE06": {"s": 0.003, "p": 0.026}, "isotropic_a_MHz": {"PBEsol": 6.98, "PBEsol on the mesh": 4.06}, "core's_part_of_a_in_HSE06_MHz": -1.88, "axial_b_MHz": {"HSE06": 2.04, "DD-PBE0": 2.06, "r²SCAN": 2.2, "PBEsol": 1.97, "PBEsol on the mesh": 2.07}, "principal_values_in_HSE06_MHz": [11.5, 5.39, 5.38], "axis_of_b_in_HSE06": "-0.51 0.85 -0.07", "quadrupole_coupling_eQVzz/h_MHz": {"HSE06": 0.52, "DD-PBE0": 0.53, "r²SCAN": 0.54, "PBEsol": 0.52, "PBEsol on the mesh": 0.46}, "η_in_HSE06": 0.43}], "agreement_between_methods": {"about": "Each is against HSE06. The overlap is 1 − Σ|s − s′|/Σ(|s| + |s′|) over all atoms, and is 1 where their spins are the same. The counts and the mean are over the shells above that have a principal value of 5 MHz or more in HSE06, and the mean is of the changes' sizes, in the principal value whose axis lies nearest to that of HSE06's largest.", "DD-PBE0": {"overlap_of_the_atoms'_spins": 0.99, "shells_with_the_same_sign_of_a": "7 of 7", "same_strongest_shell": true, "mean_change_in_the_largest_principal_value_percent": 4}, "r²SCAN": {"overlap_of_the_atoms'_spins": 0.96, "shells_with_the_same_sign_of_a": "7 of 7", "same_strongest_shell": true, "mean_change_in_the_largest_principal_value_percent": 12}, "PBEsol": {"overlap_of_the_atoms'_spins": 0.94, "shells_with_the_same_sign_of_a": "7 of 7", "same_strongest_shell": true, "mean_change_in_the_largest_principal_value_percent": 24}}, "host_crystal": {"space_group": "P6_3mc", "primitive_cell_Å": ["3.1839 0.0000 0.0000", "-1.5920 2.7574 0.0000", "0.0000 0.0000 5.1846"], "supercell_matrix": [[3, -1, 1], [-2, -3, 2], [1, -2, -2]], "nearest_image_Å": 12.6}, "run_times": ["a rough start in PBEsol or PBEsol+U, an HSE06 relaxation, and the couplings in HSE06 and then in the three other methods, and in PBEsol on a mesh, in VASP (155 atoms): 7,820 s on 32 vCPUs (Intel Xeon)."]}